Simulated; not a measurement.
{"formula": "Sr2Au4InSi3", "space_group": "P-4m2", "property": "electric field gradients and quadrupole couplings", "method": {"name": "r²SCAN", "program": "dft", "known_error": "These runs use's own PAW data, which differ from the ground state's."}, "notes": ["The gradients are for atoms at rest. Vzz is the tensor's principal value of largest size. A coupling is the size of eQVzz/h, for the isotope's tabulated quadrupole moment Q (Stone, IAEA, INDC(NDS)-0833, 2021). A site's number counts its element's sites in the structure's order.", "Spin–orbit coupling is left out, which can move the gradients at and beside Au and In. In our tests it moved some heavy elements' by next to nothing, and Bi's in Bi₂Se₃ by over half."], "caution": "Some of these results are doubtful; see the notes after them.", "values": {"sites": {"Sr": {"Vzz_1e21_V_per_m2": 2.45, "asymmetry": 0.45, "isotope": "87Sr", "quadrupole_coupling_size_MHz": 18.0, "highest_NQR_line_MHz": 2.96}, "Au1": {"Vzz_1e21_V_per_m2": -4.9, "asymmetry": 0.0, "Vzz_axis": "along c", "isotope": "197Au", "quadrupole_coupling_size_MHz": 64.8, "highest_NQR_line_MHz": 32.4}, "Au2": {"Vzz_1e21_V_per_m2": -3.85, "asymmetry": 0.0, "Vzz_axis": "along c", "isotope": "197Au", "quadrupole_coupling_size_MHz": 50.9, "highest_NQR_line_MHz": 25.4}, "Au3": {"Vzz_1e21_V_per_m2": -11.7, "asymmetry": 0.28, "Vzz_axis": "along c (towards a neighbouring Si)", "isotope": "197Au", "quadrupole_coupling_size_MHz": 155, "highest_NQR_line_MHz": 78.4}, "In": {"Vzz_1e21_V_per_m2": -9.46, "asymmetry": 0.0, "isotope": "115In", "quadrupole_coupling_size_MHz": 177, "highest_NQR_line_MHz": 29.4}, "Si1": {"Vzz_1e21_V_per_m2": -1.89, "asymmetry": 0.0}, "Si2": {"Vzz_1e21_V_per_m2": 0.13, "asymmetry": 0.81}}}, "structure": {"cell": {"a": 4.417, "c": 10.799}, "sites": [["Sr", "2g", 0, 0.5, 0.2391], ["Au", "1a", 0, 0, 0], ["Au", "1b", 0.5, 0.5, 0], ["Au", "2g", 0, 0.5, 0.6493], ["In", "1c", 0.5, 0.5, 0.5], ["Si", "1d", 0, 0, 0.5], ["Si", "2g", 0, 0.5, 0.8763]], "relaxed_in": "r²SCAN", "starting_structure": "a calculated one from the Alexandria database"}, "ground_state": {"method": "r²SCAN", "program": "dft", "energy_above_hull_meV_per_atom": 36, "magnetic_order": "none"}, "notes_on_the_results": {"notes": ["At Au2, a coarser mesh of k-points changes the gradient by 7%.", "By Löwdin's projections in the DFT code, Au1's d orbitals hold 9.57 electrons, and dxy + dx²−y² − (dxz + dyz)/2 − dz² is +0.02, with z along the axis of Vzz; Au2's d orbitals hold 9.57 electrons, and dxy + dx²−y² − (dxz + dyz)/2 − dz² is +0.01, with z along the axis of Vzz; Au3's d orbitals hold 9.57 electrons, and dxy + dx²−y² − (dxz + dyz)/2 − dz² is +0.03, with z along the axis of Vzz. These counts move charge from anions to cations, so they compare only between sites with like neighbours, and to about 0.03 electron. A positive imbalance makes Vzz more positive, but uneven p orbitals, which aren't counted, often outweigh it.", "The gradient at Au1, Au2 and Au3 is less sure than the known error says. Those of linear gold(I) were 11 to 38% too small, and those of square-planar gold(III) up to 1.9 mm/s off, most of all where the measured one is near zero.", "At Sr, In, Si1 and Si2, a coarser mesh of k-points may change the gradient by up to a quarter, or by 0.04 × 10²¹ V/m² where it is small.", "Where the asymmetry is near 1, Vzz's sign and axis say little."]}, "run_times": {"this_property": ["r²SCAN single point with electric field gradients (10 atoms, 1,960 k-points): 3.6 min on 4 vCPUs (Intel Xeon).", "r²SCAN single point with electric field gradients on a coarser k-mesh as a check (10 atoms, 864 k-points): 1.7 min on 4 vCPUs (Intel Xeon).", "r²SCAN single point (10 atoms, 432 k-points): 39 s on 4 vCPUs (AMD EPYC).", "Together these used 24 vCPU-minutes."]}}